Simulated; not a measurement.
{"formula": "Ga2GeSe", "space_group": "I-42d", "property": "band gap", "method": {"name": "HSE06, without phonons or spin–orbit coupling, but for the values that name the coupling", "program": "dft", "known_error": "In our tests on 150 semiconductors to which it gave 1 to 4 eV, HSE06 missed the measured gap by 0.3 eV on average, and was up to about 1 eV too narrow in ionic ones."}, "notes": ["In our tests on 16 gaps under 4 eV, HSE06 with the coupling was 0.2 eV narrower than measured on average, and it can be 1 eV narrower in an ionic crystal."], "structure": {"cell": {"a": 5.728, "c": 11.581}, "sites": [["Ga", "8d", 0.2283, 0.25, 0.125], ["Ge", "4a", 0, 0, 0], ["Se", "4b", 0, 0, 0.5]], "relaxed_in": "r²SCAN", "starting_structure": "a calculated one from the Alexandria database"}, "values": {"band_gap_eV": 1.2, "gap_type": "direct", "valence_top_at": "Γ", "conduction_bottom_at": "Γ", "least_direct_gap_eV": 1.2, "band_gap_with_spin_orbit_eV": 1.11}, "ground_state": {"method": "r²SCAN", "program": "dft", "energy_above_hull_meV_per_atom": 0, "band_gap_eV": 0.84, "magnetic_order": "none"}, "notes_on_the_results": {"notes": ["The gap with spin–orbit coupling is HSE06's, less the 0.09 eV that the coupling takes from the gap in r²SCAN on this structure."]}, "run_times": {"this_property": ["HSE06 single point with band energies (8 atoms, 75 k-points, bands at 1 k-point): 28 s on 16 vCPUs (AMD EPYC).", "r²SCAN+SOC single point with band energies (8 atoms, 75 k-points, with a search for the band edges): 83 s on 16 vCPUs (Intel Xeon).", "Together these used 30 vCPU-minutes.", "Of these, the runs added for a study of the band edges with spin–orbit coupling used 22 vCPU-minutes."]}}